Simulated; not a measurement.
{"formula": "SrCuCrS3", "space_group": "Cmcm", "property": "relaxed structure and formation energy", "method": {"name": "r²SCAN", "program": "dft", "known_error": "On compounds other than oxides and halides in our tests, it missed measured formation enthalpies by 0.06 eV per atom and volumes by 1.6% on average. Its competing phases and elements may have used any of our builds. Put on one zero, their energies agreed within 0.13 meV per atom in nine of ten, but about one magnetic run in fifty ended in another state."}, "notes": ["A learned potential took the relaxation's first steps, and DFT finished it. No distortion of lower symmetry was looked for, except any that an order of spins or orbitals brings, so the crystal may be unstable against one.", "The hull is built from a list of measured and predicted phases of these elements, in the same method. Most of those were relaxed by a learned potential and then loosely by DFT, which in a few left the potential's cell as it was.", "In our tests the cohesive energies of 22 transition metals missed by 0.4 eV per atom on average, and a compound carries its elements' errors in proportion.", "A label such as S1 counts that element's sites, in the structure's order.", "Our list of phases has no other structure of this formula, so none was compared.", "r²SCAN can choose the wrong magnetic order, or give one to a crystal that really has none."], "caution": "Some of these results are doubtful; see the notes after them.", "values": {"formation_energy_eV_per_atom": -1.293, "energy_above_hull_meV_per_atom": 48, "cohesive_energy_eV_per_atom": 4.3, "band_gap_eV": 0.34, "gap_is_direct": false, "least_direct_gap_eV": 0.66, "density_g_per_cm3": 4.44, "volume_Å3_per_atom": 18.68, "magnetic_order": "ferromagnetic", "kind_of_order_is_decided_in_this_method": true, "net_moment_μB_per_formula_unit": 3.0, "dimensions_of_bonding": 3, "is_polar": false, "nearest_neighbours_Å": {"Cu–S": 2.26, "Cr–S": 2.51, "Sr–S": 2.96}, "neighbours": {"Sr": "8 S (2 at 2.96, 4 at 3.11 and 2 at 3.19 Å)", "Cu": "4 S (2 at 2.26 and 2 at 2.28 Å) [CuS₄ tetrahedron, angles 107 to 116°]", "Cr": "6 S at 2.51 Å [CrS₆ octahedron, angles 83 to 97°]", "S1": "2 Cu at 2.28 Å (112° apart), 2 Cr at 2.51 Å and 2 Sr at 2.96 Å", "S2": "1 Cu at 2.26 Å, 2 Cr at 2.51 Å and 3 Sr (2 at 3.11 and 1 at 3.19 Å)"}, "shortest_distances_of_other_pairs_Å": {"Cu–Cr": 3.04, "Sr–Cu": 3.34, "Sr–Sr": 3.76, "Cu–Cu": 3.76, "Cr–Cr": 3.76, "Sr–Cr": 3.94}, "lowest_mixture_of_other_formulas": [{"formula": "CuCr2S4", "space_group": "Fd-3m", "share_of_atoms": 0.583, "formation_energy_eV_per_atom": -0.89, "structure_is_from": "the Materials Project"}, {"formula": "SrS", "space_group": "Fm-3m", "share_of_atoms": 0.333, "formation_energy_eV_per_atom": -2.464, "structure_is_from": "the Materials Project"}, {"formula": "Cu", "share_of_atoms": 0.083}], "energy_above_that_mixture_meV_per_atom": 48}, "structure": {"cell": {"a": 3.764, "b": 12.64, "c": 9.422}, "sites": [["Sr", "4c", 0, 0.25, 0.25], ["Cu", "4c", 0, 0.5322, 0.25], ["Cr", "4a", 0, 0, 0], ["S", "4c", 0, 0.9309, 0.25], ["S", "8f", 0, 0.3733, 0.5459]], "relaxed_in": "r²SCAN", "before_relaxation": {"source": "a calculated one from the Open Quantum Materials Database", "space_group": "Cmcm", "cell": {"a": 3.741, "b": 12.725, "c": 9.38}, "sites": [["Sr", "4c", 0, 0.2495, 0.25], ["Cu", "4c", 0, 0.5331, 0.25], ["Cr", "4a", 0, 0, 0], ["S", "4c", 0, 0.9304, 0.25], ["S", "8f", 0, 0.3731, 0.5432]]}}, "notes_on_the_results": {"notes": ["Through its 8 S, Sr shares faces with 2 Sr, edges with 4 Sr, 3 Cu and 6 Cr, and corners with 4 Cu and 4 Cr. Through its 4 S, Cu shares edges with 3 Sr and 4 Cr, and corners with 4 Sr and 2 Cu (Cu–S–Cu 112°). Through its 6 S, Cr shares edges with 6 Sr, 4 Cu and 2 Cr, and corners with 4 Sr and 2 Cr (Cr–S–Cr 139°).", "The formation energy is relative to fcc Sr (ferromagnetic in r²SCAN, unlike the real metal; the moments lower that metal by about 8 meV per Sr atom), fcc Cu, antiferromagnetic bcc Cr and orthorhombic S₈.", "The band gap is indirect, from Γ to a point near k = (0.42, 1, 0). Both edges of the gap belong to the majority spin. The least direct gap within one spin lies at Γ. Here k is in the reciprocal axes of the conventional cell.", "Without a U, the gap in r²SCAN of a compound with moments on an open d shell can be several times too narrow."]}, "run_times": {"relaxation_and_ground_state": ["The learned potential PET-OMat, first guess at the structure, which DFT may not use (12 atoms): 8 s on 4 vCPUs (Intel Xeon).", "r²SCAN single point, 7 runs (12 atoms): from 9 s (81 k-points, light settings) to 30 s (160 k-points, spin-polarised) on 4 vCPUs (AMD EPYC), summing to 1.8 min.", "r²SCAN single point, 9 runs (spin-polarised): from 10 s (24 atoms, 40 k-points, light settings) to 31 s (24 atoms, 80 k-points) on 16 vCPUs (AMD EPYC), summing to 2.3 min.", "r²SCAN relaxation (12 atoms, 96 k-points, spin-polarised, 5 steps): 14 s on 16 vCPUs (AMD EPYC).", "r²SCAN single point with band energies, 2 runs (12 atoms, 160 k-points, spin-polarised): 11 s (bands at 13 k-points) and 23 s (bands at 132 k-points) on 16 vCPUs (AMD EPYC).", "Together these used 58 vCPU-minutes."]}}